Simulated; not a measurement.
{"title": "Ga dissolved in TaSi₂", "series": ["Ga in silicides, between the sites", "Ga in silicides, on a metal's site", "Ga in silicides, on a non-metal's site", "Guests in TaSi₂, between the sites", "Guests in TaSi₂, on the Si site", "Guests in TaSi₂, on the Ta site"], "method": "Plane-wave PAW DFT in our DFT code, in a neutral periodic cell of the ideal crystal, of fixed size, at 0 K, with no zero-point energy or spin–orbit coupling. The learned potential PET-OMat-S 1.0 proposed starting structures, and gives none of the values. r²SCAN relaxed them with quicker settings: a 2×2×2 k-mesh, a smearing of 0.2 eV, coarser grids, larger cores for a host's late metals, and plane waves that fade out around 390 eV. r²SCAN's energies are single points at those structures, on a 5×5×5 mesh (interpolated from a coarser one) with that cutoff at 390 eV and a search for lower electronic and magnetic states, and are extrapolated from a smearing of 0.1 eV to none. PBEsol, RPBE and optB86b-vdW gave single points on the coarse mesh, with spin only where r²SCAN has moments and with those structures stretched to each one's own lattice, and take r²SCAN's correction for the mesh. Tantalum has 13 valence electrons.", "definitions": "A solution energy is that of putting one guest atom in the crystal, and is positive where that costs energy. The guest comes from orthorhombic (α) Ga. A removed host atom goes to a reservoir at either of two limits. Each is where the host meets that pure element (body-centred cubic Ta; diamond-cubic Si) or, if that comes first, where the other element's vacancies cost nothing. Each method has its own limits, which are named as in r²SCAN. These are outer bounds, which ignore antisites, the host's other compounds and any that the guest would form. A relaxation volume is by how much the defect would swell the crystal at a fixed shape (which the bulk modulus also assumes), from the cell's pressure. The strain energy is roughly what that swelling would take off the solution energy, and hasn't been taken off. A route's highest saddle includes the making of any vacancy, and so is its activation energy in equilibrium, along its easiest direction. Routes and sites that aren't listed aren't compared, and may be lower.", "known_errors": "These solution energies haven't been checked against measurements. Interstitials' barriers in compounds haven't been checked against measurements. In compounds, activation energies were on average 51% off the measured ones, and 9 of 10 were too high. That misses our mark for the values. In tests, a final mesh 1.6 times as dense moved 9 solution energies by 0.03 eV on average (0.9% of their size, and 0.06 eV at most). Cells of twice the size moved 15 solution energies by 0.05 eV on average (1.4% of their size, and 0.19 eV at most). VASP in our DFT code's place moved 9 solution energies by 0.01 eV on average (0.3% of their size, and 0.03 eV at most).", "host": {"name": "TaSi₂", "structure": "CrSi₂ type", "space_group": "P6_222 (180)", "r²SCAN lattice constants, Å": [4.777, 4.777, 6.556], "r²SCAN bulk modulus, GPa": 196, "supercell": "162 sites, at least 13.11 Å from their images", "formation energy, eV per atom": {"r²SCAN": -0.46, "PBEsol": -0.58, "RPBE": -0.44, "optB86b-vdW": -0.45}, "r²SCAN mean Bader charges, e": {"Ta": 0.94, "Si": -0.47}, "r²SCAN chemical potentials, in eV from the pure elements'": {"Ta-rich": {"Ta": 0.0, "Si": -0.69}, "Si-rich": {"Ta": -1.38, "Si": 0.0}}}, "sites": {"on the Ta site": {"solution energy, eV": {"against pure Ta": {"r²SCAN": 4.48, "PBEsol": 4.08, "RPBE": 4.06, "optB86b-vdW": 4.07}, "Ta-rich": {"r²SCAN": 4.48, "PBEsol": 4.08, "RPBE": 4.06, "optB86b-vdW": 4.07}, "Si-rich": {"r²SCAN": 3.11, "PBEsol": 2.33, "RPBE": 2.72, "optB86b-vdW": 2.71}}, "agreement": "r²SCAN, PBEsol, RPBE and optB86b-vdW put its value against pure Ta from 4.06 to 4.48 eV, a spread of 9% of r²SCAN's value.", "in r²SCAN": {"guest's nearest atoms' distances, Å": {"Si": [2.53, 2.55, 2.55, 2.6, 2.6, 2.74, 2.74, 2.98, 2.98], "Ta": [2.91, 2.91]}, "guest's Bader charge, e": 0.33, "guest's Bader volume, Å³": 12.8, "guest's moment, μB": 0.0, "relaxation volume, Å³": 2.5, "those distances in the perfect crystal, Å": {"Si": [2.6, 2.6, 2.6, 2.6, 2.72, 2.72, 2.72, 2.72, 2.83, 2.83], "Ta": [3.24, 3.24, 3.24, 3.24]}, "guest's distance from the site, Å": 0.52, "largest move of a host atom, Å": 0.23, "strain energy of the fixed cell, eV": 0.0, "atoms around the guest (x y z from it, Å)": "Si 0.00 -2.53 0.00; Si 1.23 -0.10 -2.23; Si -1.22 -0.10 2.23; Si -2.46 -0.84 -0.02; Si 2.46 -0.84 0.03; Si -1.14 1.21 -2.18; Si 1.14 1.21 2.18; Ta -1.16 -1.55 -2.17; Ta 1.16 -1.55 2.18; Si -2.34 1.83 0.03; Si 2.34 1.84 -0.02; Si 0.00 3.37 0.00"}}, "on the Si site": {"solution energy, eV": {"against pure Si": {"r²SCAN": 0.3, "PBEsol": 0.45, "RPBE": 0.38, "optB86b-vdW": 0.33}, "Ta-rich": {"r²SCAN": -0.38, "PBEsol": -0.42, "RPBE": -0.28, "optB86b-vdW": -0.35}, "Si-rich": {"r²SCAN": 0.3, "PBEsol": 0.45, "RPBE": 0.38, "optB86b-vdW": 0.33}}, "agreement": "r²SCAN, PBEsol, RPBE and optB86b-vdW put its value against pure Si from 0.30 to 0.45 eV, a spread of 50% of r²SCAN's value.", "in r²SCAN": {"guest's nearest atoms' distances, Å": {"Si": [2.57, 2.57, 2.67, 2.79, 2.79, 3.16, 3.16, 3.28, 3.28], "Ta": [2.64, 2.65, 2.78, 2.78, 2.83]}, "guest's Bader charge, e": -0.16, "guest's Bader volume, Å³": 13.6, "guest's moment, μB": 0.0, "relaxation volume, Å³": 2.8, "those distances in the perfect crystal, Å": {"Si": [2.55, 2.55, 2.62, 2.83, 2.83, 3.15, 3.15], "Ta": [2.6, 2.6, 2.72, 2.72, 2.83]}, "guest's distance from the site, Å": 0.04, "largest move of a host atom, Å": 0.05, "strain energy of the fixed cell, eV": 0.0, "atoms around the guest (x y z from it, Å)": "Si -0.04 -1.34 -2.19; Si -1.18 0.63 2.19; Ta 0.02 1.42 -2.23; Ta 1.24 -0.69 2.23; Si -2.31 -1.33 0.00; Ta -2.39 1.41 0.00; Ta 0.02 -2.78 0.00; Si 0.09 2.79 -0.01; Si 2.46 -1.32 0.01; Ta 2.45 1.41 0.00; Si -1.16 -1.98 2.18; Si -2.30 -0.02 -2.17; Si 2.45 -0.01 -2.18; Si 1.21 2.14 2.18"}}, "added, as an interstitial": {"solution energy, eV": {"r²SCAN": 4.37, "PBEsol": 4.39, "RPBE": 4.35, "optB86b-vdW": 4.27}, "agreement": "r²SCAN, PBEsol, RPBE and optB86b-vdW put it from 4.27 to 4.39 eV, a spread of 3% of r²SCAN's value.", "in r²SCAN": {"form": "The guest is on a site of Si, 0.49 Å from its centre. An atom of Si (2.2 Å from the guest) lies off the sites, 2.21 Å from an atom of Si.", "guest's nearest atoms' distances, Å": {"Si": [2.24, 2.48, 2.56, 2.81, 2.88], "Ta": [2.52, 2.57, 2.73, 2.83]}, "guest's moment, μB": 0.0, "relaxation volume, Å³": 20.3, "atoms around the guest (x y z from it, Å)": "Si 1.60 0.77 1.37; Si 0.44 1.40 -1.99; Ta 0.38 -1.43 -2.03; Si -2.15 1.36 0.27; Ta -2.12 -1.43 0.24; Ta -0.85 0.74 2.48; Si 0.29 -2.78 0.23; Ta 0.35 2.80 0.24; Si -2.11 0.03 -1.96; Ta 2.79 -1.37 0.22; Si -0.83 -2.12 2.43; Si 2.66 -0.02 -2.01; Si 1.82 -1.00 2.70; Si 3.20 1.29 -0.06", "strain energy of the fixed cell, eV": 0.11}}}, "compared": {"Ta-rich": {"lowest of these sites": {"r²SCAN": "Si site", "PBEsol": "Si site", "RPBE": "Si site", "optB86b-vdW": "Si site"}, "each route's highest saddle over the guest on its lowest site, eV": {"as an interstitial": {"r²SCAN": 5.44, "PBEsol": 5.38, "RPBE": 5.24, "optB86b-vdW": 5.23}, "by Si vacancies": {"r²SCAN": 2.03, "PBEsol": 2.19, "RPBE": 1.87, "optB86b-vdW": 2.02}}, "lowest of these routes": {"r²SCAN": "by Si vacancies", "PBEsol": "by Si vacancies", "RPBE": "by Si vacancies", "optB86b-vdW": "by Si vacancies"}}, "Si-rich": {"lowest of these sites": {"r²SCAN": "Si site", "PBEsol": "Si site", "RPBE": "Si site", "optB86b-vdW": "Si site"}, "each route's highest saddle over the guest on its lowest site, eV": {"as an interstitial": {"r²SCAN": 4.75, "PBEsol": 4.51, "RPBE": 4.57, "optB86b-vdW": 4.55}, "by Si vacancies": {"r²SCAN": 2.72, "PBEsol": 3.06, "RPBE": 2.53, "optB86b-vdW": 2.7}}, "lowest of these routes": {"r²SCAN": "by Si vacancies", "PBEsol": "by Si vacancies", "RPBE": "by Si vacancies", "optB86b-vdW": "by Si vacancies"}}}, "run_times": ["r²SCAN relaxation of the perfect supercell, in our DFT code (162 atoms): 145 s on 16 vCPUs (AMD EPYC).", "r²SCAN single points at the full cutoff, on the fine mesh with a search for lower electronic states, and on the coarse mesh, in our DFT code, 11 runs (162 to 163 atoms): 393 to 1,020 s each on 32 vCPUs (AMD EPYC, Intel Xeon).", "single points in PBEsol, RPBE, optB86b-vdW, in our DFT code, 4 runs (162 to 163 atoms): 192 to 1,996 s each on 8 vCPUs (AMD EPYC, AMD EPYC 9755, Intel Xeon).", "relaxations of a reference crystal or molecule in each functional, in our DFT code, 8 runs (1 to 9 atoms): 5 to 217 s each on 8 vCPUs (AMD EPYC, Intel Xeon).", "a search for single sites' forms with the learned potential PET-OMat-S 1.0, which only proposes structures, 2 runs (162 atoms): 93 to 104 s each on 4 vCPUs (AMD EPYC).", "r²SCAN relaxations of one site, in our DFT code, 2 runs (162 atoms): 139 to 166 s each on 8 vCPUs (AMD EPYC).", "a search for forms and paths with the learned potential PET-OMat-S 1.0, which only proposes structures (163 atoms): 2,100 s on 8 vCPUs (AMD EPYC).", "a stretch of the search for the lowest path, which is many r²SCAN relaxations and elastic bands, in our DFT code, 7 runs (163 atoms): 582 to 3,522 s each on 16 vCPUs (AMD EPYC, Intel Xeon)."]}